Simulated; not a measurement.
{"formula": "C6H8N2", "space_group": "P2_1/c", "property": "band gap", "method": {"name": "HSE06, without phonons or spin–orbit coupling, but for the values that name the coupling", "program": "dft", "known_error": "In our tests on crystals of molecules or rare-gas atoms, HSE06's gap was 2 to 4.6 eV narrower than our G₀W₀'s and 3.8 narrower than one measured band gap, though 0.3 above one edge of absorption."}, "notes": ["Coordinates of k are in the reciprocal axes of the conventional cell."], "caution": "The crystal's structure or ground state is in some doubt; see the notes after the results.", "values": {"band_gap_eV": 4.01, "gap_type": "indirect", "valence_top_at": "zone-boundary point k = (0.5, 0, 0)", "conduction_bottom_at": "Γ", "least_direct_gap_eV": 4.22, "least_direct_gap_at": "zone-boundary point k = (0.5, 0, 0)", "band_gap_with_spin_orbit_eV": 4.01}, "structure": {"cell": {"a": 5.441, "b": 4.861, "c": 10.626, "beta": 106.1}, "sites": [["C", "4e", 0.0217, 0.0473, 0.125], ["C", "4e", 0.1771, 0.1869, 0.0612], ["C", "4e", 0.3709, 0.1078, 0.631], ["H", "4e", 0.0433, 0.0863, 0.2284], ["H", "4e", 0.333, 0.594, 0.0845], ["H", "4e", 0.3717, 0.0901, 0.7334], ["H", "4e", 0.4383, 0.6678, 0.8735], ["N", "4e", 0.1533, 0.1368, 0.9345]], "relaxed_in": "r²SCAN+rVV10", "starting_structure": "a measured one from the Crystallography Open Database"}, "ground_state": {"method": "r²SCAN+rVV10", "program": "dft", "energy_above_hull_meV_per_atom": 165, "band_gap_eV": 2.78, "magnetic_order": "none"}, "notes_on_the_results": {"notes": ["Spin–orbit coupling doesn't change the gap in r²SCAN on this structure, and so is taken not to change HSE06's.", "The remaining notes are on the crystal's structure and ground state.", "Its volume ends 9% smaller than in the measured structure from which it began. The calculation leaves out thermal and zero-point expansion.", "Another structure of this formula, a measured one (COD 2236849) in space group P2_1/c too, made of separate C₆H₈N₂ molecules whose atoms are bonded differently, lies 43 meV per atom below the crystal."]}, "run_times": {"this_property": ["HSE06 single point with band energies (32 atoms, 50 k-points, bands at 6 k-points): 18 s on 16 vCPUs (AMD EPYC).", "r²SCAN single point (32 atoms, 40 k-points): 8 s on 4 vCPUs (AMD EPYC).", "r²SCAN single point (32 atoms, 144 k-points): 8 s on 16 vCPUs (AMD EPYC).", "r²SCAN single point with band energies, 2 runs (32 atoms, 40 k-points): 5 s (bands at 22 k-points) and 7 s (bands at 96 k-points) on 16 vCPUs (AMD EPYC).", "r²SCAN+SOC single point with band energies (32 atoms, 40 k-points, with a search for the band edges over many further k-points): 9 s on 16 vCPUs (AMD EPYC).", "Together these used 13 vCPU-minutes.", "Of these, the runs added for a study of the band edges with spin–orbit coupling (methods run: r²SCAN, r²SCAN+SOC) used 8.3 vCPU-minutes.", "A calculation may also rest on runs that weren't added for it."]}}